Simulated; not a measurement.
{"formula": "MnPdCl6", "space_group": "P-31m", "property": "electric field gradients and quadrupole couplings", "method": {"name": "r²SCAN+U+rVV10 (U = 1.7 eV on Mn)", "program": "dft", "known_error": "In our tests on 74 crystals, none a known magnet or with a U, 83 quadrupole couplings lay typically 10% from the measured ones, but small ones can be far off, and in four salts with nearly degenerate d orbitals Fe's Mössbauer splittings were mostly 1.6 to 3 times too large."}, "notes": ["The gradients are for atoms at rest. Vzz is the tensor's principal value of largest size. A coupling is the size of eQVzz/h, for the isotope's tabulated quadrupole moment Q (Stone, IAEA, INDC(NDS)-0833, 2021).", "The gradients are those of the magnetic state, whose order, uneven filling of the orbitals or slight distortion can give a site a gradient or an asymmetry that the structure's symmetry forbids. Where it makes a site's atoms differ, the largest is given. An NQR line leaves out the hyperfine field of that order, which would split it.", "The remaining notes are on the crystal's structure and ground state.", "In our tests on five chlorides and bromides, the gap in r²SCAN with a U was up to 1.5 eV too narrow.", "r²SCAN+U+rVV10 can choose the wrong magnetic order, or give one to a crystal that really has none."], "caution": "The crystal's structure or ground state is in some doubt; see the notes after the results.", "values": {"sites": {"Mn": {"Vzz_1e21_V_per_m2": -1.38, "asymmetry": 0.0, "isotope": "55Mn", "quadrupole_coupling_size_MHz": 11.0, "highest_NQR_line_MHz": 3.31}, "Pd": {"Vzz_1e21_V_per_m2": null}, "Cl": {"Vzz_1e21_V_per_m2": 25.9, "asymmetry": 0.42, "Vzz_axis": "towards a neighbouring Pd", "isotope": "35Cl", "quadrupole_coupling_size_MHz": 51.1, "highest_NQR_line_MHz": 26.3}}}, "structure": {"cell": {"a": 6.071, "c": 6.159}, "sites": [["Mn", "1a", 0, 0, 0], ["Pd", "1b", 0, 0, 0.5], ["Cl", "6k", 0.3089, 0, 0.2732]], "relaxed_in": "r²SCAN+U+rVV10 (U = 1.7 eV on Mn)", "starting_structure": "a calculated one from the Alexandria database"}, "ground_state": {"method": "r²SCAN+U+rVV10", "program": "dft", "energy_above_hull_meV_per_atom": 53, "magnetic_order": "antiferromagnetic", "kind_of_order_is_decided_in_this_method": false}, "notes_on_the_results": {"notes": ["In 10²¹ V/m², Vzz comes out as +2.17 (asymmetry 0.00) at Pd. That isn't given as a value, since it's what is left of large parts that cancel, on which our codes have disagreed.", "By Löwdin's projections, Cl's p orbital along the axis of Vzz holds 1.52 electrons, and the two across it 1.93 each on average. These counts move charge from anions to cations, so they compare only between sites with like neighbours, and to about 0.03 electron. In our tests such counts followed large changes of a gradient, but not always those of about 10%.", "The remaining notes are on the crystal's structure and ground state.", "The crystal's relaxation moved far from the starting structure.", "The crystal's relaxation began in space group C2/m with 8 atoms in the primitive cell, and ended within 0.03 Å of the higher symmetry of space group P-31m.", "The crystal lies 53 meV per atom above another structure of this formula, one from our own calculations in space group P-31c.", "The magnetic order is undecided, since the lowest states are too close to rank with confidence.", "The gap depends on the order: in r²SCAN+U+rVV10 and on the same k-points, another state, with a net moment of 5.0 μB per formula unit, has a gap that is 0.26 eV narrower."]}, "run_times": {"this_property": ["r²SCAN+U+rVV10 single point with electric field gradients (16 atoms, 96 k-points, spin-polarised): 30 s on 16 vCPUs (Intel Xeon).", "r²SCAN+U+rVV10 single point (16 atoms, 96 k-points, spin-polarised): 30 s on 16 vCPUs (Intel Xeon).", "Together these used 16 vCPU-minutes."]}}